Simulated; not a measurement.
{"formula": "Ni3V2Se8", "space_group": "Pbam", "property": "relaxed structure and formation energy", "method": {"name": "r²SCAN", "program": "dft", "known_error": "On compounds other than oxides and halides in our tests, it missed measured formation enthalpies by 0.06 eV per atom and volumes by 1.6% on average. Its competing phases and elements may have used any of our builds. Put on one zero, their energies agreed within 0.13 meV per atom in nine of ten, but about one magnetic run in fifty ended in another state."}, "notes": ["A learned potential took the relaxation's first steps, and DFT finished it. No distortion of lower symmetry was looked for, except any that an order of spins or orbitals brings, so the crystal may be unstable against one.", "The hull is built from a list of measured and predicted phases of these elements, in the same method. Most of those were relaxed by a learned potential and then loosely by DFT, which in a few left the potential's cell as it was.", "In our tests the cohesive energies of 22 transition metals missed by 0.4 eV per atom on average, and a compound carries its elements' errors in proportion.", "A label such as Ni1 counts that element's sites, in the structure's order.", "The formation energy is relative to ferromagnetic fcc Ni, bcc V and trigonal Se.", "Our list of phases has no other structure of this formula, so none was compared."], "caution": "Some of these results are doubtful; see the notes after them.", "values": {"formation_energy_eV_per_atom": -0.602, "energy_above_hull_meV_per_atom": 0, "cohesive_energy_eV_per_atom": 3.95, "band_gap_eV": 0.37, "gap_is_direct": false, "least_direct_gap_eV": 0.47, "density_g_per_cm3": 5.78, "volume_Å3_per_atom": 20.1, "magnetic_order": "none", "dimensions_of_bonding": 3, "is_polar": false, "nearest_neighbours_Å": {"Ni–Se": 2.3, "V–Se": 2.42}, "neighbours": {"Ni1": "4 Se at 2.30 Å [NiSe₄ square, angles 83 to 97°]", "Ni2": "5 Se (4 at 2.33 and 1 at 2.42 Å) and 2 V at 2.84 Å [NiSe₅ square pyramid]", "V": "6 Se at 2.42 to 2.51 Å and 2 Ni at 2.84 Å [VSe₆ trigonal prism]", "Se1": "2 Ni at 2.30 and 2.42 Å and 2 V at 2.51 Å", "Se2": "1 Ni at 2.30 Å and 2 V at 2.50 Å", "Se3 and Se4": "2 Ni at 2.33 Å and 1 V at 2.42 to 2.44 Å"}, "shortest_distances_of_other_pairs_Å": {"Ni–Ni": 3.41, "V–V": 3.41}, "lowest_mixture_of_other_formulas": [{"formula": "V5Se8", "space_group": "C2/m", "share_of_atoms": 0.4, "formation_energy_eV_per_atom": -0.98, "structure_is_from": "the Materials Project"}, {"formula": "Ni3Se4", "space_group": "Fd-3m", "share_of_atoms": 0.323, "formation_energy_eV_per_atom": -0.368, "structure_is_from": "the Materials Project"}, {"formula": "NiSe2", "space_group": "Pa-3", "share_of_atoms": 0.277, "formation_energy_eV_per_atom": -0.325, "structure_is_from": "the Materials Project"}], "energy_above_that_mixture_meV_per_atom": -1}, "structure": {"cell": {"a": 10.497, "b": 14.609, "c": 3.408}, "sites": [["Ni", "2a", 0, 0, 0], ["Ni", "4g", 0.1419, 0.2716, 0], ["V", "4h", 0.1941, 0.8736, 0.5], ["Se", "4g", 0.0239, 0.8434, 0], ["Se", "4g", 0.2187, 0.9972, 0], ["Se", "4h", 0.0732, 0.3687, 0.5], ["Se", "4h", 0.2329, 0.7101, 0.5]], "relaxed_in": "r²SCAN", "before_relaxation": {"source": "a guess, made by putting other elements into another crystal's structure, and relaxing or resizing it with learned potentials", "space_group": "Pbam", "cell": {"a": 10.621, "b": 14.765, "c": 3.43}, "sites": [["Ni", "2a", 0, 0, 0], ["Ni", "4g", 0.1518, 0.2685, 0], ["V", "4h", 0.1844, 0.872, 0.5], ["Se", "4g", 0.0163, 0.8445, 0], ["Se", "4g", 0.2158, 0.993, 0], ["Se", "4h", 0.0852, 0.3645, 0.5], ["Se", "4h", 0.2234, 0.7098, 0.5]]}}, "notes_on_the_results": {"notes": ["With a gap as narrow as this crystal's, r²SCAN can put the wrong valley lowest, as it does in Ge.", "Through its 4 Se, Ni1 shares edges with 4 V, and corners with 2 Ni (Ni–Se–Ni 128°). Through its 5 Se, Ni2 shares edges with 2 Ni and 2 V, and corners with 1 Ni (Ni–Se–Ni 128°) and 2 V. Through its 6 Se, V shares edges with 4 Ni and 2 V, and corners with 2 Ni.", "No lower state came from starting with parallel or opposed spins.", "The band gap is indirect, from a point near k = (0.5, 0, 0.05) to Γ. The least direct gap lies at Γ. Here k is in the reciprocal axes of the conventional cell.", "In r²SCAN, a gap as narrow as this crystal's is often half the real one, or less."]}, "run_times": {"relaxation_and_ground_state": ["The learned potential PET-OMat, first guess at the structure, which DFT may not use (26 atoms): 7 s on 4 vCPUs (AMD EPYC).", "r²SCAN single point, 5 runs (26 atoms): from 22 s (24 k-points, light settings) to 70 s (20 k-points, spin-polarised) on 4 vCPUs (Intel Xeon), summing to 4.2 min.", "r²SCAN single point, 2 runs (26 atoms): 32 s (84 k-points) and 33 s (96 k-points) on 16 vCPUs (Intel Xeon).", "r²SCAN relaxation (26 atoms, 40 k-points, 6 steps): 12 s on 16 vCPUs (AMD EPYC).", "r²SCAN single point with band energies, 3 runs (26 atoms, 60 k-points): from 11 s (bands at 24 k-points) to 24 s (bands at 87 k-points) on 16 vCPUs, summing to 58 s.", "Together these used 53 vCPU-minutes."]}}